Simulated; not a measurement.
{"series": "surface segregation, as the face changes (dopant: C; crystal: Ge; cover: none)", "what_changes": "the face", "about": "These values are gathered from the members' own records, and the series may have further members that aren't given here. A pair of members is compared in the methods that have both. The methods disagree on it if two put it in opposite orders, each by more than any stated margin, and it's otherwise too close to tell if one is within that margin. Signs are counted likewise. A percentage is null where the mean size is within the margin. Agreement between methods doesn't show that they're right.", "quantities": [{"quantity": "the segregation energy from a deep layer to the lowest site in the outermost layer of the atoms that it replaces, with any cover left in place, in eV", "methods_and_checks": ["Plane-wave PAW DFT on slabs in the DFT code, with no zero-point terms. The structures were relaxed with r²SCAN+rVV10, and any other method is a single point on those. This sort of step missed our check against measurements. Against 6 measured segregation enthalpies on Si(001) and Ge(001), r²SCAN+rVV10 was off by 0.29 eV on average (53% of their mean size), and too low in 4. On the same structures the error was 0.30 eV (53%) in HSE06-D3(BJ), 0.26 eV (47%) in rev-vdW-DF2, 0.28 eV (51%) in RPBE. Of 9 differences over 0.3 eV between those cases, r²SCAN+rVV10 had the right sign in 8, and was off by 0.39 eV (72%) on average. The references are all one laboratory's, from growth that may not have reached equilibrium, and no compound was checked. RPBE has no dispersion term, so can put a state that dispersion binds, as it does a large adsorbed molecule, far too high. The methods' agreement is therefore also counted without it. "], "members": [{"member": "(001)-2×1, in a cell of four dimers", "r²SCAN+rVV10": -0.51, "HSE06-D3(BJ)": -0.46, "rev-vdW-DF2": -0.28, "RPBE": -0.3}, {"member": "(111)-2×2 with adatoms", "r²SCAN+rVV10": 1.35, "HSE06-D3(BJ)": 1.37, "rev-vdW-DF2": 1.44, "RPBE": 1.37}], "agreement": {"margin": 0.03, "all methods but RPBE": {"on_each_member's_sign": {"agree": 2, "disagree": 0}, "on_each_pair's_order": {"agree": 1, "disagree": 0}}, "all methods": {"on_each_member's_sign": {"agree": 2, "disagree": 0}, "on_each_pair's_order": {"agree": 1, "disagree": 0}}, "HSE06-D3(BJ) against r²SCAN+rVV10": {"on_each_member's_sign": {"agree": 2, "disagree": 0}, "on_each_pair's_order": {"agree": 1, "disagree": 0}, "mean_difference": 0.035, "mean_absolute_difference_as_percent_of_the_mean_size": 3.8, "mean_absolute_difference_in_changes_between_members_as_percent_of_their_mean_size": 1.6}, "rev-vdW-DF2 against r²SCAN+rVV10": {"on_each_member's_sign": {"agree": 2, "disagree": 0}, "on_each_pair's_order": {"agree": 1, "disagree": 0}, "mean_difference": 0.16, "mean_absolute_difference_as_percent_of_the_mean_size": 17.2, "mean_absolute_difference_in_changes_between_members_as_percent_of_their_mean_size": 7.5}, "RPBE against r²SCAN+rVV10": {"on_each_member's_sign": {"agree": 2, "disagree": 0}, "on_each_pair's_order": {"agree": 1, "disagree": 0}, "mean_difference": 0.115, "mean_absolute_difference_as_percent_of_the_mean_size": 12.4, "mean_absolute_difference_in_changes_between_members_as_percent_of_their_mean_size": 10.2}}}, {"quantity": "the segregation energy from a deep layer to the lowest site in the second outermost layer of the atoms that it replaces, with any cover left in place, in eV", "methods_and_checks": ["Plane-wave PAW DFT on slabs in the DFT code, with no zero-point terms. The structures were relaxed with r²SCAN+rVV10, and any other method is a single point on those. This sort of step missed our check against measurements. Against 6 measured segregation enthalpies on Si(001) and Ge(001), r²SCAN+rVV10 was off by 0.29 eV on average (53% of their mean size), and too low in 4. On the same structures the error was 0.30 eV (53%) in HSE06-D3(BJ), 0.26 eV (47%) in rev-vdW-DF2, 0.28 eV (51%) in RPBE. Of 9 differences over 0.3 eV between those cases, r²SCAN+rVV10 had the right sign in 8, and was off by 0.39 eV (72%) on average. The references are all one laboratory's, from growth that may not have reached equilibrium, and no compound was checked. RPBE has no dispersion term, so can put a state that dispersion binds, as it does a large adsorbed molecule, far too high. The methods' agreement is therefore also counted without it. "], "members": [{"member": "(001)-2×1, in a cell of four dimers", "r²SCAN+rVV10": -0.33, "HSE06-D3(BJ)": -0.25, "rev-vdW-DF2": -0.38, "RPBE": -0.39}, {"member": "(111)-2×2 with adatoms", "r²SCAN+rVV10": -0.19, "HSE06-D3(BJ)": -0.15, "rev-vdW-DF2": 0.0, "RPBE": -0.11}], "agreement": {"margin": 0.03, "all methods but RPBE": {"on_each_member's_sign": {"agree": 1, "disagree": 0, "too_close_to_tell": 1}, "on_each_pair's_order": {"agree": 1, "disagree": 0}}, "all methods": {"on_each_member's_sign": {"agree": 1, "disagree": 0, "too_close_to_tell": 1}, "on_each_pair's_order": {"agree": 1, "disagree": 0}}, "HSE06-D3(BJ) against r²SCAN+rVV10": {"on_each_member's_sign": {"agree": 2, "disagree": 0}, "on_each_pair's_order": {"agree": 1, "disagree": 0}, "mean_difference": 0.06, "mean_absolute_difference_as_percent_of_the_mean_size": 23.1, "mean_absolute_difference_in_changes_between_members_as_percent_of_their_mean_size": 28.6}, "rev-vdW-DF2 against r²SCAN+rVV10": {"on_each_member's_sign": {"agree": 1, "disagree": 0, "too_close_to_tell": 1}, "on_each_pair's_order": {"agree": 1, "disagree": 0}, "mean_difference": 0.07, "mean_absolute_difference_as_percent_of_the_mean_size": 46.2, "mean_absolute_difference_in_changes_between_members_as_percent_of_their_mean_size": 171.4}, "RPBE against r²SCAN+rVV10": {"on_each_member's_sign": {"agree": 2, "disagree": 0}, "on_each_pair's_order": {"agree": 1, "disagree": 0}, "mean_difference": 0.01, "mean_absolute_difference_as_percent_of_the_mean_size": 26.9, "mean_absolute_difference_in_changes_between_members_as_percent_of_their_mean_size": 100.0}}}]}